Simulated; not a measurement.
{"formula": "Y2ScRu5B2", "space_group": "P4/mbm", "property": "plasma frequency and Fermi velocity", "method": {"name": "r²SCAN", "program": "The DFT code and BoltzTraP2 26.3.1", "known_error": "In our tests on 28 metals, its plasma frequencies missed the measured ones by 13% in the median and were mostly too high, most of all in the magnets Fe and FeSn, at 1.7 and 2.6 times the measured."}, "notes": ["BoltzTraP2 interpolated the bands from 1252 irreducible k-points. The sums over the Fermi surface are at 300 K, without spin–orbit coupling. The plasma frequency is Drude's, unscreened. All electrons are taken to have one mean free path λ, which isn't calculated. Correlations that make electrons heavier are left out."], "values": {"plasma_frequency_eV": 3.64, "rms_fermi_velocity_1e5_m_per_s": 2.95, "resistivity_times_mean_free_path_1e-16_ohm_m2": 13.5, "lowest_plasma_frequency_eV": 2.57, "highest_plasma_frequency_eV": 5.15, "resistivity_times_mean_free_path_along_best_axis_1e-16_ohm_m2": 7.68, "resistivity_times_mean_free_path_along_worst_axis_1e-16_ohm_m2": 21.6}, "structure": {"cell": {"a": 9.687, "c": 3.128}, "sites": [["Y", "4g", 0.1757, 0.6757, 0], ["Sc", "2a", 0, 0, 0], ["Ru", "2c", 0, 0.5, 0.5], ["Ru", "8j", 0.0704, 0.2232, 0.5], ["B", "4g", 0.3779, 0.8779, 0]], "relaxed_in": "r²SCAN", "starting_structure": "a calculated one from the Alexandria database"}, "ground_state": {"method": "r²SCAN", "program": "dft", "energy_above_hull_meV_per_atom": 66, "magnetic_order": "none"}, "notes_on_the_results": {"notes": ["The plasma frequency is 2.57 eV in the ab plane and 5.15 along c, with a root mean square of 3.64. On their own k-mesh, these sums have 0.85 states per eV and atom at the Fermi level.", "The resistivity times λ is 21.6 × 10⁻¹⁶ Ω m² in the ab plane and 7.68 along c, with a harmonic mean of 13.5."]}, "run_times": {"this_property": ["r²SCAN single point with band energies, 10 runs (20 atoms, 144 k-points): from 12 s (bands at 42 k-points) to 64 s (bands at 626 k-points) on 16 vCPUs, summing to 6.2 min.", "BoltzTraP2, band interpolation and Boltzmann transport, 5 runs (20 atoms, 16 bands): from 4 s (42 irreducible k-points) to 15 s (1,252 irreducible k-points) on 4 vCPUs (AMD EPYC), summing to 35 s.", "Together these used 1.7 vCPU-hours."]}}